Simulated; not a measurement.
{"formula": "Ba3Pt2Sn4", "space_group": "C2/m", "property": "orbital make-up of the electronic states", "method": {"name": "r²SCAN, with Löwdin's projections of the states", "program": "our DFT code", "known_error": "In our tests on 61 crystals, our DFT code and VASP agreed within 0.05 eV on a centre and 1 point on a share nine times in ten, but another choice of orbitals often changes a share by 10 to 60% of itself, and typically moves a centre by 0.1 eV, or by 0.3 for an early metal's d and 0.7 for a metal's p."}, "notes": ["Our DFT code projects the states on free atoms' orbitals, made orthogonal by Löwdin's method, and our own script averages over energy, so counts and shares are approximate.", "A shell's centre is the mean energy of the middle 80% of its filled states, over all its element's atoms, and its marks are the means around their 10% and 90% points. Its count includes its share of the bonds, so a formally empty shell has one too.", "Energies are from the Fermi level, and states are counted down to −12 eV, or −17 for Ba 5p, Sn 5s and Sn 5p. A shell may have gaps between its marks, so its centre is a mean and needn't be a level. Weight in a distant band can pull a mark far out, and the centre too.", "Densities of states are of both spins, and are converged to about 5%, except beside narrow peaks and in dips. Those at the Fermi level are averaged over about 0.1 eV, so beside a steep edge they take in its tail.", "The rest of the states lies in shells that aren't named, such as most elements' outer s, or in no orbital, as between the atoms. Most metals' empty p shells aren't projected on, so their neighbours' counts and shares take in part of that weight.", "The empty d shell of Ba is projected on for the shares, and not for the counts.", "The d shell of Ba is wide enough to take in part of the neighbours' states, so its weight at the Fermi level can be too high.", "These states are calculated without spin–orbit coupling, which would split Ba 5p, Pt 5d and Sn 5p."], "structure": {"cell": {"a": 13.153, "b": 4.589, "c": 9.677, "beta": 97.51}, "sites": [["Ba", "2a", 0, 0, 0], ["Ba", "4i", 0.3292, 0, 0.3466], ["Pt", "4i", 0.392, 0, 0.7216], ["Sn", "4i", 0.0502, 0, 0.3748], ["Sn", "4i", 0.275, 0, 0.9224]], "relaxed_in": "r²SCAN", "starting_structure": "a calculated one from the Alexandria database"}, "values": {"filled_shells": {"Ba 5p": {"electrons_per_atom": 6.0, "centre_eV": -13.71, "lower_mark_eV": -13.9, "upper_mark_eV": -13.5}, "Pt 5d": {"electrons_per_atom": 9.3, "centre_eV": -2.81, "lower_mark_eV": -3.9, "upper_mark_eV": -1.7}, "Sn 5s": {"electrons_per_atom": 1.6, "centre_eV": -7.23, "lower_mark_eV": -8.9, "upper_mark_eV": -2.7}, "Sn 5p": {"electrons_per_atom": 3.2, "centre_eV": -2.16, "lower_mark_eV": -5.7, "upper_mark_eV": -0.3}}, "states_at_the_fermi_level_per_eV_per_atom": 0.47, "mean_states_per_eV_per_atom_in_ranges_from_the_fermi_level": {"−1.5 to 0 eV": 0.63, "−0.3 to 0 eV": 0.68, "0 to 0.3 eV": 0.45, "0 to 1.5 eV": 0.45}, "shares_at_the_fermi_level_percent": {"Sn 5p": 50, "Ba 5d": 27, "Pt 5d": 13, "Sn 5s": 3, "the rest": 7}, "states_at_the_fermi_level_per_eV_per_atom_of_its_element": {"Ba 5d": 0.38, "Pt 5d": 0.27, "Sn 5s": 0.032, "Sn 5p": 0.52}}, "ground_state": {"method": "r²SCAN", "program": "our DFT code", "energy_above_hull_meV_per_atom": 53, "magnetic_order": "none"}, "notes_on_the_results": {"notes": ["Within 1.5 eV of the Fermi level the density of states, per eV and atom and averaged over about 0.1 eV, is highest (0.75) at −0.25 eV. It stays above half of that from −2.08 to +0.62 eV, which reaches beyond those 1.5 eV. Within 1.5 eV of the Fermi level it is lowest (0.29) at +0.80 eV.", "The remaining notes are on the crystal's structure and ground state.", "Another structure of this formula, one from Alexandria in space group C2/m too but with its atoms arranged differently, lies 7 meV per atom below the crystal."]}, "run_times": {"this_property": ["Our DFT code, r²SCAN single point with density of states, 2 runs (9 atoms, 256 k-points, 1,575-point k-mesh for the density of states): 74 s to 1.8 min each on 16 vCPUs (Intel Xeon).", "Of these, the runs added for the analysis of the shells (methods run: r²SCAN) used 20 vCPU-minutes.", "Of these, the runs added for the analysis of the Fermi level (methods run: r²SCAN) used 29 vCPU-minutes.", "A calculation may also rest on runs that weren't added for it."]}}